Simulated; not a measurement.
{"series": "Core levels after adsorption of CH3 on the metals, nitrides and oxides that meet in selective deposition", "what_changes": "the surface", "about": "These values are gathered from the members' own records, and the series may have further members that aren't given here. A pair of members is compared in the methods that have both. The methods disagree on it if two put it in opposite orders, each by more than any stated margin, and it's otherwise too close to tell if one is within that margin. Signs are counted likewise. A percentage is null where the mean size is within the margin. Agreement between methods doesn't show that they're right.", "quantities": [{"quantity": "C 1s binding energy from the Fermi level, in eV", "methods_and_checks": ["Plane-wave PAW DFT in VASP 6.6.1, as the difference of total energies with and without a core hole, corrected on a surface for the hole's periodic images. Each functional takes the same structure, which r²SCAN+rVV10 in our DFT code relaxed, mostly from a learned potential's proposal. Each element's binding energies are tied to one measured line, so the functionals' agreement on their size shows little, and it's their changes between members that test them. The runs have a frozen core, and on our test molecules r²SCAN's 2p shifts of Al, Si, P and S were on average 6 to 7% larger than all-electron PySCF's, by up to 0.6 eV, and some metals' were off by as large a share or more. A small shift whose initial- and final-state parts nearly cancel can be off by a larger one. A member with unlike atoms of an element gives the sort that its note names. Unless the quantity names an element, that atom can be of another element from one member to the next, as the one that binds comes first. Outside metals each face has its own zero, its vacuum level, so a change of binding energy between faces includes that of their potentials, and spectra wouldn't show it as it stands. Members can differ in their site and coverage, and their own records have the known errors."], "members": [{"member": "bare Cu(111)", "note": "1s of C in CH3, bonded to 3 H, and to 3 Cu of the surface", "r²SCAN": 283.61, "RPBE": 283.72, "PBEsol": 283.75}, {"member": "bare Ru(0001)", "note": "1s of C in CH3, bonded to 3 H, and to 3 Ru of the surface", "r²SCAN": 284.09, "RPBE": 284.18, "PBEsol": 284.22}, {"member": "Ru(0001), with a quarter layer of O in hcp hollows (2×2)", "note": "1s of C in CH3, bonded to 3 H, and to 3 Ru of the surface", "r²SCAN": 283.85, "RPBE": 283.95, "PBEsol": 284.01}, {"member": "bare Mo(110)", "note": "1s of C in CH3, bonded to 3 H, and to 3 Mo of the surface", "r²SCAN": 284.18, "RPBE": 284.25, "PBEsol": 284.3}, {"member": "bare TiN(100)", "note": "1s of C in CH3, bonded to 3 H, and to Ti of the surface; its own record has a doubt; its sort is unchecked against measurements. With a hole in every cell the work function is under 2 eV, so the species probably draws too many electrons.", "r²SCAN": 283.18, "RPBE": 283.17, "PBEsol": 283.13}], "agreement": {"margin": 0.1, "all methods": {"on_each_member's_sign": {"agree": 5, "disagree": 0}, "on_each_pair's_order": {"agree": 9, "disagree": 0, "too_close_to_tell": 1}}, "RPBE against r²SCAN": {"on_each_member's_sign": {"agree": 5, "disagree": 0}, "on_each_pair's_order": {"agree": 9, "disagree": 0, "too_close_to_tell": 1}, "mean_difference": 0.072, "mean_absolute_difference_as_percent_of_the_mean_size": 0.0, "mean_absolute_difference_in_changes_between_members_as_percent_of_their_mean_size": 10.9}, "PBEsol against r²SCAN": {"on_each_member's_sign": {"agree": 5, "disagree": 0}, "on_each_pair's_order": {"agree": 9, "disagree": 0, "too_close_to_tell": 1}, "mean_difference": 0.1, "mean_absolute_difference_as_percent_of_the_mean_size": 0.0, "mean_absolute_difference_in_changes_between_members_as_percent_of_their_mean_size": 17.7}}}, {"quantity": "shift from the substrate's own line, of a surface atom that the species has changed, in eV", "methods_and_checks": ["Plane-wave PAW DFT in VASP 6.6.1, as the difference of total energies with and without a core hole, corrected on a surface for the hole's periodic images. Each functional takes the same structure, which r²SCAN+rVV10 in our DFT code relaxed, mostly from a learned potential's proposal. Each element's binding energies are tied to one measured line, so the functionals' agreement on their size shows little, and it's their changes between members that test them. The runs have a frozen core, and on our test molecules r²SCAN's 2p shifts of Al, Si, P and S were on average 6 to 7% larger than all-electron PySCF's, by up to 0.6 eV, and some metals' were off by as large a share or more. A small shift whose initial- and final-state parts nearly cancel can be off by a larger one. A member with unlike atoms of an element gives the sort that its note names. Unless the quantity names an element, that atom can be of another element from one member to the next, as the one that binds comes first. Outside metals each face has its own zero, its vacuum level, so a change of binding energy between faces includes that of their potentials, and spectra wouldn't show it as it stands. Members can differ in their site and coverage, and their own records have the known errors."], "members": [{"member": "bare Cu(111)", "note": "2p3/2 of surface Cu bonded to 9 Cu, and to C of the species", "r²SCAN": -0.16, "RPBE": -0.16, "PBEsol": -0.15}, {"member": "bare Ru(0001)", "note": "3d5/2 of surface Ru bonded to 9 Ru, and to C of the species", "r²SCAN": -0.22, "RPBE": -0.21, "PBEsol": -0.19}, {"member": "Ru(0001), with a quarter layer of O in hcp hollows (2×2)", "note": "3d5/2 of surface Ru bonded to O and 9 Ru, and to C of the species", "r²SCAN": 0.15, "RPBE": 0.13, "PBEsol": 0.14}, {"member": "bare Mo(110)", "note": "3d5/2 of surface Mo bonded to 10 Mo, and to C of the species", "r²SCAN": -0.13, "RPBE": -0.15, "PBEsol": -0.15}, {"member": "bare TiN(100)", "note": "2p3/2 of surface Ti bonded to 5 N, and to C of the species; its sort is unchecked against measurements", "r²SCAN": 0.42, "RPBE": 0.3, "PBEsol": 0.27}], "agreement": {"margin": 0.1, "all methods": {"on_each_member's_sign": {"agree": 5, "disagree": 0}, "on_each_pair's_order": {"agree": 7, "disagree": 0, "too_close_to_tell": 3}}, "RPBE against r²SCAN": {"on_each_member's_sign": {"agree": 5, "disagree": 0}, "on_each_pair's_order": {"agree": 7, "disagree": 0, "too_close_to_tell": 3}, "mean_difference": -0.03, "mean_absolute_difference_as_percent_of_the_mean_size": 15.7, "mean_absolute_difference_in_changes_between_members_as_percent_of_their_mean_size": 17.6}, "PBEsol against r²SCAN": {"on_each_member's_sign": {"agree": 5, "disagree": 0}, "on_each_pair's_order": {"agree": 7, "disagree": 0, "too_close_to_tell": 3}, "mean_difference": -0.028, "mean_absolute_difference_as_percent_of_the_mean_size": 20.4, "mean_absolute_difference_in_changes_between_members_as_percent_of_their_mean_size": 24.5}}}]}